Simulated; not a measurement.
{"formula": "Li10N3Br", "space_group": "P-6m2", "property": "lattice thermal conductivity", "of": {"temperature_K": 300}, "method": {"name": "harmonic phonons by finite displacements in r²SCAN", "program": "Our DFT code for the forces and phonopy 4.13 for the interpolation, with our own scripts for the force constants and sums", "known_error": "In our tests of r²SCAN, 11 of 136 crystals with a measured structure had an imaginary mode, and in 7 crystals whose lowest mode was at 20i to 73i cm⁻¹, VASP's lay within 9 cm⁻¹ of it."}, "notes": ["The remaining notes are on the crystal's structure and ground state.", "The gap in r²SCAN is typically 20 to 30% too narrow, by our tests."], "values": {"conductivity_W_per_m_K": null}, "structure": {"cell": {"a": 7.363, "c": 3.846}, "sites": [["Li", "1a", 0, 0, 0], ["Li", "3j", 0.1653, 0.8347, 0], ["Li", "3j", 0.5547, 0.4453, 0], ["Li", "3k", 0.8415, 0.1585, 0.5], ["N", "3j", 0.8419, 0.1581, 0], ["Br", "1d", "1/3", "2/3", 0.5]], "relaxed_in": "r²SCAN", "starting_structure": "a calculated one from the Materials Project"}, "ground_state": {"method": "r²SCAN", "program": "our DFT code", "energy_above_hull_meV_per_atom": 0, "magnetic_order": "none"}, "notes_on_the_results": {"notes": ["No conductivity was calculated, since the Boltzmann equation needs every phonon to be real.", "There are imaginary modes at 2 of the 6 wavevectors that were calculated. The lowest calculated mode is 18i cm⁻¹ at Γ. It has 58% of its kinetic energy on Br, 29% on Li and 13% on N, and moves the atoms mostly along c. Br moves furthest. So the crystal would probably distort at 0 K, unless zero-point motion prevents it. Heat can make such a structure stable, which harmonic phonons can't show."]}, "run_times": {"this_property": ["Our DFT code, r²SCAN single point (14 atoms, 288 k-points): 15 s on 4 vCPUs (AMD EPYC).", "Our DFT code, r²SCAN single point, 61 runs: from 9 s (14 atoms, 288 k-points) to 46 s (56 atoms, 72 k-points) on 16 vCPUs (AMD EPYC), summing to 23 min.", "Our DFT code, r²SCAN DFPT permittivity and Born charges with their ground state (14 atoms, 112 k-points, further k-points of its own for the field's response): 11 s on 16 vCPUs (AMD EPYC).", "phonopy, phonon spectrum and thermal properties from given force constants (14 atoms): 4 s on 4 vCPUs (AMD EPYC).", "phonopy, phonon density of states from given force constants (14 atoms): 3 s on 4 vCPUs (AMD EPYC).", "Together these used 6.1 vCPU-hours."]}}